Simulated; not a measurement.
{"formula": "Na3Th2NpN6", "space_group": "C2/m", "property": "relaxed structure and formation energy", "method": {"name": "r²SCAN", "program": "dft", "known_error": "On compounds of Pa to Cm in our tests, with or without rVV10, it missed over 50 measured formation enthalpies by 0.07 to 0.08 eV per atom and 147 volumes by 2.2% on average. Its competing phases and elements may have used any of our builds."}, "notes": ["A learned potential took the relaxation's first steps, and DFT finished it. No distortion of lower symmetry was looked for, except any that an order of spins or orbitals brings, so the crystal may be unstable against one.", "The values with spin–orbit coupling rest on a further run, with no atom moved. All the others leave it out. With Pa to Cm we haven't tested the coupling's effect on the formation energy against measurement, and it can differ much between functionals and between programs.", "In our tests the cohesive energies of Th to Cm missed by up to 1 eV per atom.", "A label such as Na1 counts that element's sites, in the structure's order.", "The formation energy is relative to bcc Na, fcc Th, α-Np and N₂ molecules.", "Our list of phases has no other structure of this formula, so none was compared.", "Thorium and neptunium have no stable isotopes, so this crystal is radioactive.", "With spin–orbit coupling a gap in r²SCAN is usually too narrow, so it needn't be nearer the real one than the gap without."], "structure": {"cell": {"a": 6.226, "b": 10.84, "c": 6.015, "beta": 109.52}, "sites": [["Na", "2a", 0, 0, 0], ["Na", "4g", 0, 0.3515, 0], ["Th", "4h", 0, 0.1671, 0.5], ["Np", "2d", 0, 0.5, 0.5], ["N", "4i", 0.2581, 0, 0.6854], ["N", "8j", 0.2094, 0.3512, 0.6878]], "relaxed_in": "r²SCAN", "before_relaxation": {"source": "a calculated one from the Alexandria database", "space_group": "C2/m", "cell": {"a": 6.252, "b": 10.874, "c": 6.076, "beta": 109.47}, "sites": [["Na", "2a", 0, 0, 0], ["Na", "4g", 0, 0.3502, 0], ["Th", "4h", 0, 0.1671, 0.5], ["Np", "2d", 0, 0.5, 0.5], ["N", "4i", 0.257, 0, 0.6838], ["N", "8j", 0.2096, 0.3506, 0.6855]]}}, "values": {"formation_energy_eV_per_atom": -1.119, "energy_above_hull_meV_per_atom": 36, "cohesive_energy_eV_per_atom": 5.14, "band_gap_eV": 0.82, "gap_is_direct": false, "least_direct_gap_eV": 0.87, "density_g_per_cm3": 7.41, "volume_Å3_per_atom": 15.94, "magnetic_order": "none", "formation_energy_with_spin_orbit_eV_per_atom": -1.149, "band_gap_with_spin_orbit_eV": 0.69, "least_direct_gap_with_spin_orbit_eV": 0.71, "dimensions_of_bonding": 3, "is_polar": false, "nearest_neighbours_Å": {"Np–N": 2.14, "Th–N": 2.43, "Na–N": 2.56}, "neighbours": {"Na1": "6 N (4 at 2.67 and 2 at 2.86 Å) [NaN₆ octahedron, angles 74 to 106°]", "Na2": "6 N (2 at 2.56, 2 at 2.62 and 2 at 3.06 Å) [NaN₆ octahedron, uneven bonds, angles 77 to 103°]", "Th": "6 N (2 at 2.43 and 4 at 2.44 Å), 6 Na (2 at 3.51, 2 at 3.54 and 2 at 3.61 Å), 3 Th (2 at 3.59 and 1 at 3.62 Å) and 3 Np (2 at 3.60 and 1 at 3.61 Å)", "Np": "6 N (4 at 2.14 and 2 at 2.15 Å), 6 Na (4 at 3.41 and 2 at 3.53 Å) and 6 Th (4 at 3.60 and 2 at 3.61 Å) [NpN₆ octahedron, angles 82 to 98°]", "N1": "1 Np at 2.15 Å, 2 Th at 2.43 Å and 3 Na (2 at 2.56 and 1 at 2.86 Å)", "N2": "1 Np at 2.14 Å, 2 Th at 2.44 Å and 3 Na (1 at 2.62, 1 at 2.67 and 1 at 3.06 Å)"}, "shortest_distances_of_other_pairs_Å": {"Na–Na": 3.22}, "lowest_mixture_of_other_formulas": [{"formula": "NaTh2N3", "space_group": "Immm", "share_of_atoms": 0.5, "formation_energy_eV_per_atom": -1.504, "structure_is_from": "our own calculations"}, {"formula": "NaNpN2", "space_group": "C2/m", "share_of_atoms": 0.333, "formation_energy_eV_per_atom": -1.157, "structure_is_from": "OQMD"}, {"formula": "NaN2", "space_group": "P4/mmm", "share_of_atoms": 0.125, "formation_energy_eV_per_atom": -0.142, "structure_is_from": "OQMD"}, {"formula": "Na", "share_of_atoms": 0.042}], "energy_above_that_mixture_meV_per_atom": 36}, "notes_on_the_results": {"notes": ["The hull is built from a list of measured and predicted phases of these elements, in the same method. Most of those were relaxed by a learned potential and then loosely by DFT, which in a few left the potential's cell as it was. Where a further search of such a phase's structure and magnetic order ended lower and lowers the hull, that result counts.", "Through its 6 N, each Na shares edges with 6 Na, 4 Th and 2 Np, and corners with 4 Th and 2 Np. Through its 6 N, Th shares edges with 6 Na, 3 Th and 3 Np, and corners with 6 Na. Through its 6 N, Np shares edges with 6 Na and 6 Th, and corners with 6 Na.", "The relaxed crystal is itself among the listed phases, one from Alexandria.", "No moments survive from a start with parallel spins.", "The band gap is indirect, from Γ to the zone-boundary point k = (0, 1, 0.5). The least direct gap lies at the zone-boundary point k = (0, 0, 0.5). Here k is in the reciprocal axes of the conventional cell.", "Spin–orbit coupling changes the gap by at most a third, and on average narrows the direct gaps by under a third of the least one, so the bands are taken not to be inverted by it.", "At its size, the gap in r²SCAN is typically 20 to 40% too narrow, by our tests, and can be under half the real one."]}, "run_times": {"relaxation_and_ground_state": ["The learned potential PET-OMat, first guess at the structure, which DFT may not use (12 atoms): 6 s on 4 vCPUs (AMD EPYC).", "r²SCAN single point, 4 runs (12 atoms): from 20 s (4×4×4 k-mesh) to 68 s (60 k-points, spin-polarised) on 4 vCPUs (Intel Xeon), summing to 2.9 min.", "r²SCAN single point (12 atoms, 60 k-points, spin-polarised): 47 s on 16 vCPUs (Intel Xeon).", "r²SCAN relaxation (12 atoms, 96 k-points, 7 steps): 29 s on 16 vCPUs (Intel Xeon).", "r²SCAN single point with band energies (12 atoms, 5×5×5 k-mesh, bands at 211 k-points): 19 s on 16 vCPUs (Intel Xeon).", "r²SCAN single point with band energies (12 atoms, 5×5×5 k-mesh, bands at 23 k-points): 31 s on 4 vCPUs (Intel Xeon).", "r²SCAN+SOC single point with band energies, 2 runs (12 atoms, 4×4×4 k-mesh): 38 s (bands at 9 k-points) and 3.2 min (with a search for the band edges over many further k-points) on 16 vCPUs (Intel Xeon).", "Together these used 1.7 vCPU-hours."]}}